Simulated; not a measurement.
{"formula": "Ca3Cu2Zn2Si4", "space_group": "Immm", "property": "plasma frequency and Fermi velocity", "method": {"name": "r²SCAN", "program": "The DFT code and BoltzTraP2 26.3.1", "known_error": "In our tests on 28 metals, its plasma frequencies missed the measured ones by 13% in the median and were mostly too high, most of all in the magnets Fe and FeSn, at 1.7 and 2.6 times the measured."}, "notes": ["BoltzTraP2 interpolated the bands from 3591 irreducible k-points. The sums over the Fermi surface are at 300 K, without spin–orbit coupling. The plasma frequency is Drude's, unscreened. All electrons are taken to have one mean free path λ, which isn't calculated. Correlations that make electrons heavier are left out."], "values": {"plasma_frequency_eV": 3.72, "rms_fermi_velocity_1e5_m_per_s": 5.74, "resistivity_times_mean_free_path_1e-16_ohm_m2": 21.6, "lowest_plasma_frequency_eV": 2.61, "highest_plasma_frequency_eV": 4.4, "resistivity_times_mean_free_path_along_best_axis_1e-16_ohm_m2": 16.6, "resistivity_times_mean_free_path_along_worst_axis_1e-16_ohm_m2": 41.0}, "structure": {"cell": {"a": 4.074, "b": 4.125, "c": 24.583}, "sites": [["Ca", "2a", 0, 0, 0], ["Ca", "4j", 0.5, 0, 0.1448], ["Cu", "4j", 0.5, 0, 0.4056], ["Zn", "4i", 0, 0, 0.2501], ["Si", "4i", 0, 0, 0.4523], ["Si", "4j", 0.5, 0, 0.3109]], "relaxed_in": "r²SCAN", "starting_structure": "a calculated one from the Open Quantum Materials Database"}, "ground_state": {"method": "r²SCAN", "program": "dft", "energy_above_hull_meV_per_atom": 41, "magnetic_order": "none"}, "notes_on_the_results": {"notes": ["The plasma frequency is 4.40 eV along a, 3.92 along b and 2.61 along c, with a root mean square of 3.72. On their own k-mesh, these sums have 0.30 states per eV and atom at the Fermi level.", "The resistivity times λ is 16.6 × 10⁻¹⁶ Ω m² along a, 18.4 along b and 41.0 along c, with a harmonic mean of 21.6."]}, "run_times": {"this_property": ["r²SCAN single point with band energies, 11 runs (11 atoms, 200 k-points): from 13 s (bands at 86 k-points) to 29 s (bands at 1,235 k-points) on 16 vCPUs (AMD EPYC), summing to 3.9 min.", "BoltzTraP2, band interpolation and Boltzmann transport, 4 runs (11 atoms, 8 bands): from 6 s (86 irreducible k-points) to 14 s (1,235 irreducible k-points) on 4 vCPUs (AMD EPYC), summing to 32 s.", "BoltzTraP2, band interpolation and Boltzmann transport (11 atoms, 8 bands, 3,591 irreducible k-points): 52 s on 32 vCPUs (Intel Xeon).", "Together these used 91 vCPU-minutes."]}}